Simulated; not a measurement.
{"formula": "LaTi2Rh2", "space_group": "I4/mmm", "property": "Bader charges", "method": {"name": "r²SCAN, with Bader's analysis of the density", "program": "our DFT code", "known_error": "In our tests on over 100 crystals, our DFT code's and VASP's mean charges of an element differed by 0.01 e in the median, and by about 0.3 e at most, in perchlorates, where our DFT code's match a calculation with all the electrons."}, "notes": ["A Bader charge is not an oxidation state: in a salt it's usually smaller, and in an alloy it also counts how the atoms share the space.", "Our own script averages the atoms' charges, and gives any maximum of the density on a bond between two like atoms of a non-metal or metalloid to those atoms.", "Electrons between the atoms, as in an electride, count as an atom's unless the density has a maximum there."], "structure": {"cell": {"a": 4.302, "c": 10.768}, "sites": [["La", "2a", 0, 0, 0], ["Ti", "4d", 0, 0.5, 0.25], ["Rh", "4e", 0, 0, 0.3727]], "relaxed_in": "r²SCAN", "starting_structure": "a calculated one from the Alexandria database"}, "values": {"mean_charges_e": {"La": 1.39, "Ti": 1.23, "Rh": -1.92}, "mean_basin_volumes_Å3": {"La": 22.7, "Ti": 11.6, "Rh": 26.9}}, "ground_state": {"method": "r²SCAN", "program": "our DFT code", "energy_above_hull_meV_per_atom": 40, "magnetic_order": "none"}, "run_times": {"this_property": ["Our DFT code, r²SCAN single point with Bader charges (5 atoms, 864 k-points): 14 s on 4 vCPUs (AMD EPYC)."]}}